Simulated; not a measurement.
{"formula": "Zr5NbRh4", "space_group": "P4/mmm", "property": "electric field gradients and quadrupole couplings", "method": {"name": "r²SCAN", "program": "dft", "known_error": "In our tests on 74 crystals, 83 quadrupole couplings of various elements lay typically 10% from the measured ones, and within 25% four times in five, though small ones can be far off."}, "notes": ["The gradients are for atoms at rest. Vzz is the tensor's principal value of largest size. A coupling is the size of eQVzz/h, for the isotope's tabulated quadrupole moment Q (Stone, IAEA, INDC(NDS)-0833, 2021). A site's number counts its element's sites in the structure's order."], "values": {"sites": {"Zr1": {"Vzz_1e21_V_per_m2": 2.4, "asymmetry": 0.0, "isotope": "91Zr", "quadrupole_coupling_size_MHz": 10.2, "highest_NQR_line_MHz": 3.07}, "Zr2": {"Vzz_1e21_V_per_m2": 2.95, "asymmetry": 0.0, "isotope": "91Zr", "quadrupole_coupling_size_MHz": 12.6, "highest_NQR_line_MHz": 3.77}, "Zr3": {"Vzz_1e21_V_per_m2": 1.0, "asymmetry": 0.0, "isotope": "91Zr", "quadrupole_coupling_size_MHz": 4.27, "highest_NQR_line_MHz": 1.28}, "Nb": {"Vzz_1e21_V_per_m2": 10.1, "asymmetry": 0.0, "Vzz_axis": "along c", "isotope": "93Nb", "quadrupole_coupling_size_MHz": 77.9, "highest_NQR_line_MHz": 13.0}, "Rh1": {"Vzz_1e21_V_per_m2": -2.44, "asymmetry": 0.0}, "Rh2": {"Vzz_1e21_V_per_m2": -5.67, "asymmetry": 0.0}}}, "structure": {"cell": {"a": 3.336, "c": 16.301}, "sites": [["Zr", "1a", 0, 0, 0], ["Zr", "2g", 0, 0, 0.1954], ["Zr", "2g", 0, 0, 0.3928], ["Nb", "1d", 0.5, 0.5, 0.5], ["Rh", "2h", 0.5, 0.5, 0.0974], ["Rh", "2h", 0.5, 0.5, 0.2884]], "relaxed_in": "r²SCAN", "starting_structure": "a calculated one from the Alexandria database"}, "ground_state": {"method": "r²SCAN", "program": "dft", "energy_above_hull_meV_per_atom": 56, "magnetic_order": "none"}, "notes_on_the_results": {"notes": ["By Löwdin's projections, Nb's d orbitals hold 4.46 electrons, and dxy + dx²−y² − (dxz + dyz)/2 − dz² is 0.00, with z along the axis of Vzz. These counts move charge from anions to cations, so they compare only between sites with like neighbours, and to about 0.03 electron. A positive imbalance makes Vzz more positive, but uneven p orbitals, which aren't counted, often outweigh it.", "At Zr1, Zr2, Zr3, Rh1 and Rh2, a coarser mesh of k-points may change the gradient by up to a quarter, or by 0.04 × 10²¹ V/m² where it is small."]}, "run_times": {"this_property": ["r²SCAN single point with electric field gradients (10 atoms, 2,166 k-points): 18 s on 16 vCPUs (AMD EPYC).", "r²SCAN single point with electric field gradients (10 atoms, 1,024 k-points): 40 s on 4 vCPUs (AMD EPYC).", "r²SCAN single point (10 atoms, 484 k-points): 27 s on 4 vCPUs (AMD EPYC).", "Together these used 9.3 vCPU-minutes."]}}